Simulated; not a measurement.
{"formula": "Ni3Si", "space_group": "Pm-3m", "property": "the elastic constants, and the bulk, shear and Young's moduli", "method": {"name": "small strains, starting from the crystal as relaxed in vdW-DF-cx", "program": "VASP 6.6.1", "run_in": "vdW-DF-cx", "as_run": ["VASP strained the relaxed crystal, in vdW-DF-cx."], "in_general": "The cell is strained slightly along each independent direction, its atoms are relaxed, and the elastic constants are read from the stresses, in the ground state's own method and magnetic order. The moduli are Hill's means for a dense polycrystal at 0 K. They say how a perfect crystal gives at first, and nothing of when it yields or breaks. Our DFT code, VASP or ABINIT gives the forces and stresses, and our own scripts fit the constants to them. Outside our DFT code they also relax the atoms, and they correct VASP's stress for its cutoff."}, "notes": ["VASP strained the relaxed crystal, in vdW-DF-cx."], "structure": {"cell": {"a": 3.472}, "sites": [["Ni", "3c", 0, 0.5, 0.5], ["Si", "1a", 0, 0, 0]], "relaxed_in": "vdW-DF-cx", "starting_structure": "a calculated one from the Materials Project"}, "values": {"bulk_modulus_in_GPa": 230, "shear_modulus_in_GPa": 113, "Young's_modulus_in_GPa": 290}, "notes_on_the_results": {"notes": ["Elastic constants in GPa (atoms relaxed under strains of about 2%): C₁₁ = 335, C₁₂ = 177, C₄₄ = 143.", "A polycrystal, by Hill's mean: bulk modulus 230 GPa, shear modulus 113 GPa, Young's modulus 290 GPa, Poisson's ratio 0.29."]}, "run_times": {"this_calculation": ["The learned potential PET-OMat, finite-difference Hessian to precondition DFT's relaxation, 2 runs (4 atoms): 1 s each on 4 vCPUs (AMD EPYC).", "VASP, vdW-DF-cx relaxation in a fixed cell for the elastic constants, 2 runs (4 atoms, 21×21×21 k-mesh, 1 step): 4.8 to 5.1 min each on 16 vCPUs (Intel Xeon).", "Together these used 2.6 vCPU-hours."]}}